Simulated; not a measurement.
{"formula": "MgSO4·5H2O", "space_group": "P-1", "property": "effective masses", "method": {"name": "r²SCAN+rVV10 without spin–orbit coupling or phonons, as the bare bands' conductivity masses, averaged over each edge's carriers at 300 K", "program": "The DFT code and BoltzTraP2 26.3.1", "known_error": "We have no test on bands as narrow as its holes', whose masses depend strongly on the functional, and whose real carriers often hop as small polarons, while in our tests the electrons' masses of 12 semiconductors were 8% off HSE06's."}, "notes": ["A carrier's mass is the harmonic mean over directions.", "The distance to the next band is the least at one k-point, among the states within 0.1 eV of the edge.", "Values are capped at 50 mₑ. A heavier mass is only rough, and the interpolation's noise can make it far too light.", "The remaining notes are on the crystal's structure and ground state.", "The gap in r²SCAN+rVV10 is typically 20 to 30% too narrow, by our tests."], "caution": "The crystal's structure or ground state is in some doubt; see the notes after the results.", "values": {"electron_mass_mₑ": 0.53, "electron_masses_by_direction_mₑ": {"at 9° from [110]": 0.51, "at 19° from [1−10]": 0.53, "at 20° from the normal to the ab plane": 0.54}, "electron_density_of_states_mass_mₑ": 0.52, "effective_density_of_conduction_states_at_300_K_per_cm3": 9.4e+18, "conduction_bottom_at": "Γ", "distance_to_the_next_conduction_band_eV": 1.52, "hole_mass_mₑ": 9.4, "hole_masses_by_direction_mₑ": {"at 9° from a": 4.7, "at 7° from [01−1]": 11, "at 19° from b": "over 50"}, "hole_density_of_states_mass_mₑ": 8.5, "effective_density_of_valence_states_at_300_K_per_cm3": 6.2e+20, "valence_top_at": "Γ", "distance_to_the_next_valence_band_eV": 0.0}, "structure": {"cell": {"a": 5.488, "b": 6.603, "c": 10.523, "alpha": 69.03, "beta": 82.24, "gamma": 78.84}, "sites": [["Mg", "1a", 0, 0, 0], ["Mg", "1b", 0, 0, 0.5], ["H", "2i", -0.0207, 0.4082, 0.348], ["H", "2i", 0.1946, 0.249, 0.5799], ["H", "2i", 0.1574, 0.8182, 0.7942], ["H", "2i", 0.2177, 0.3186, 0.9841], ["H", "2i", 0.2931, 0.6208, 0.6383], ["H", "2i", 0.2618, 0.3068, 0.8351], ["H", "2i", 0.1712, 0.4849, 0.1277], ["H", "2i", 0.4306, 0.0779, 0.5831], ["H", "2i", 0.2553, 0.2335, 0.2054], ["H", "2i", 0.3766, 0.7587, 0.8859], ["S", "2i", 0.2848, 0.7705, 0.2808], ["O", "2i", 0.1251, 0.7042, 0.6402], ["O", "2i", 0.1385, 0.294, 0.9134], ["O", "2i", 0.2753, 0.1393, 0.5389], ["O", "2i", 0.2162, 0.8532, 0.8657], ["O", "2i", 0.0903, 0.6323, 0.3426], ["O", "2i", 0.2475, 0.9502, 0.3415], ["O", "2i", 0.2725, 0.8749, 0.1318], ["O", "2i", 0.2964, 0.3584, 0.1264], ["O", "2i", 0.4657, 0.3572, 0.6903]], "relaxed_in": "r²SCAN+rVV10", "starting_structure": "a calculated one from the Materials Project"}, "ground_state": {"method": "r²SCAN+rVV10", "program": "dft", "energy_above_hull_meV_per_atom": 12, "magnetic_order": "none"}, "notes_on_the_results": {"notes": ["Holes, whose edge lies at Γ: 4.67 mₑ at 9° from a, 11.0 at 7° from [01−1] and 69 at 19° from b, with a harmonic mean of 9.38. Their density-of-states mass, with all bands and valleys, is 8.52 mₑ. At the edge's own wavevector, the next band lies 0.09 eV lower. Among the states within 0.1 eV of the edge, that vertical distance falls to zero.", "The remaining notes are on the crystal's structure and ground state.", "The crystal's relaxation moved far from the starting structure.", "Another structure of this formula, a measured one (COD 9007552) in space group P-1 too but with its atoms arranged differently, lies 11 meV per atom below the crystal."]}, "run_times": {"this_property": ["r²SCAN+rVV10 single point with band energies, 5 runs (42 atoms, 32 k-points): from 18 s (bands at 86 k-points) to 39 s (bands at 320 k-points) on 16 vCPUs (AMD EPYC), summing to 2.4 min.", "BoltzTraP2, band interpolation and Boltzmann transport (42 atoms, 7 bands, 565 irreducible k-points): 9 s on 4 vCPUs (AMD EPYC).", "Together these used 38 vCPU-minutes."]}}